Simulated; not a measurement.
{"formula": "Ca2Zn", "space_group": "I4/mcm", "property": "relaxed structure and formation energy", "method": {"name": "r²SCAN", "program": "dft", "known_error": "On alloys and other crystals with few anions or none in our tests, it missed measured formation enthalpies by 0.05 eV per atom and volumes by 1.5% on average. Its competing phases and elements may have used any of our builds. Put on one zero, their energies agreed within 0.13 meV per atom in nine of ten, but about one magnetic run in fifty ended in another state."}, "notes": ["A learned potential took the relaxation's first steps, and DFT finished it. No distortion of lower symmetry was looked for, except any that an order of spins or orbitals brings, so the crystal may be unstable against one.", "The hull is built from a list of measured and predicted phases of these elements, in the same method. Most of those were relaxed by a learned potential and then loosely by DFT, which in a few left the potential's cell as it was.", "The states at the Fermi level are averaged over about 0.1 eV.", "The formation energy is relative to fcc Ca and hcp Zn."], "structure": {"cell": {"a": 7.481, "c": 6.65}, "sites": [["Ca", "8h", 0.1762, 0.6762, 0], ["Zn", "4a", 0, 0, 0.25]], "relaxed_in": "r²SCAN", "before_relaxation": {"source": "a calculated one from the Alexandria database", "space_group": "I4/mcm", "cell": {"a": 7.547, "c": 6.556}, "sites": [["Ca", "8h", 0.1734, 0.6734, 0], ["Zn", "4a", 0, 0, 0.25]]}}, "values": {"formation_energy_eV_per_atom": -0.157, "energy_above_hull_meV_per_atom": 14, "cohesive_energy_eV_per_atom": 2.04, "band_gap_eV": 0.0, "states_at_fermi_level_per_eV_per_atom": 0.78, "unenhanced_sommerfeld_coefficient_mJ_per_K2_per_mol_of_atoms": 1.83, "density_g_per_cm3": 2.6, "volume_Å3_per_atom": 31.01, "magnetic_order": "none", "dimensions_of_bonding": 3, "is_polar": false, "nearest_neighbours_Å": {"Ca–Zn": 3.22}, "neighbours": {"Ca": "4 Zn at 3.22 Å and 7 Ca (2 at 3.67, 1 at 3.73 and 4 at 3.90 Å)", "Zn": "8 Ca at 3.22 Å and 2 Zn at 3.32 Å"}, "lowest_mixture_of_other_formulas": [{"formula": "Ca5Zn3", "space_group": "I4/mcm", "share_of_atoms": 0.889, "formation_energy_eV_per_atom": -0.191, "structure_is_from": "the Materials Project"}, {"formula": "Ca", "share_of_atoms": 0.111}], "energy_above_that_mixture_meV_per_atom": 13}, "notes_on_the_results": {"notes": ["The crystal lies 14 meV per atom above another structure of this formula, one built by analogy with a form of Ba₂Zn, in space group I4/mmm. That structure has a formation energy of −0.171 eV per atom and 30.4 Å³ per atom, and is listed with 3 atoms in its primitive cell. On its own mesh of k-points, that structure's gap is zero in r²SCAN.", "The relaxed crystal is itself among the listed phases, one built by analogy.", "No lower state came from starting with parallel or opposed spins."]}, "run_times": {"relaxation_and_ground_state": ["The learned potential PET-MAD, first guess at the structure, which DFT may not use (6 atoms): 16 s on 4 vCPUs (AMD EPYC).", "r²SCAN single point, 11 runs: from 6 s (6 atoms, 192 k-points, light settings) to 27 s (12 atoms, 96 k-points, spin-polarised, light settings) on 4 vCPUs (AMD EPYC), summing to 2.4 min.", "r²SCAN single point (12 atoms, 108 k-points, spin-polarised, light settings): 14 s on 16 vCPUs (AMD EPYC).", "r²SCAN relaxation (6 atoms, 6×6×6 k-mesh, 7 steps): 17 s on 4 vCPUs (AMD EPYC).", "r²SCAN relaxation (6 atoms, 8×8×8 k-mesh, 5 steps): 9 s on 16 vCPUs (AMD EPYC).", "r²SCAN single point with band energies (6 atoms, 256 k-points, bands at 146 k-points): 22 s on 4 vCPUs (AMD EPYC).", "Together these used 19 vCPU-minutes."]}}